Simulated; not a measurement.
{"formula": "Y3Ge4", "space_group": "Cmcm", "property": "a calculation that gave no result", "of": {"calculation": "a search for hops corrected by DFT", "settings": {"ion": "Ge", "by": "vacancy", "directions": 1}}, "method": {"name": "a search for hops corrected by DFT, for the crystal as relaxed in r²SCAN", "program": "UPET 0.3.1, and the DFT code"}, "structure": {"cell": {"a": 4.076, "b": 10.673, "c": 14.266}, "sites": [["Y", "4c", 0, 0.0459, 0.25], ["Y", "8f", 0, 0.3308, 0.0966], ["Ge", "4a", 0, 0, 0], ["Ge", "4c", 0, 0.7729, 0.25], ["Ge", "8f", 0, 0.3797, 0.6091]], "relaxed_in": "r²SCAN", "starting_structure": "a calculated one from the Materials Project"}, "ground_state": {"method": "r²SCAN", "program": "dft", "energy_above_hull_meV_per_atom": 1, "magnetic_order": "none"}, "notes_on_the_results": {"notes": ["No barrier is given for Ge by vacancies, since one candidate hop's saddle wasn't reached or wasn't sought, and the learned potential's rough energy halfway along it leaves open that this hop gives a lower path. The search ran in the learned potential PET-MAD, in a supercell of 70 atoms that repeats every 10.7 Å, with the crystal's lattice held. The vacancy is neutral, since the crystal is a metal. In PET-MAD the perfect supercell is slightly unstable: relaxed from small random shifts, its atoms end up to 0.52 Å from their sites, and its energy falls by 4.9 meV per atom, or 0.35 eV in all. The hops are those of the distorted supercell, with one of each kind standing for the rest. As the potential relaxes it in this supercell, without DFT, the vacancy is split, with one Ge between two empty sites, Ge1 and Ge1, that lie 4.08 Å apart (that Ge has 2 Ge at 2.62 Å and 6 Y at 2.99 to 3.40 Å). It is 0.07 eV higher at Ge1, 0.65 eV higher at Ge3 and 1.06 eV higher at Ge2. In r²SCAN, the split form on Ge1/Ge1 is the lowest, and Ge1 is 0.06 eV higher and Ge3 is 0.66 eV higher. Energies are counted from the vacancy's lowest form, and the potential's values, in the same supercell, are in brackets. Those values, all of the potential's other figures below and the lengths of the hops come from structures that the potential relaxed and DFT didn't. The vacancy's hops calculated in r²SCAN are one from the split form on Ge1/Ge1 to Ge3, in which 2 atoms move together, by 2.87 and 0.85 Å, with its saddle at 0.97 eV (0.78); one from the split form on Ge1/Ge1 to Ge3, in which 2 atoms move, but not in step, by 2.87 and 0.85 Å, at 0.97 eV (0.75); one from Ge1 to Ge3, of 2.87 Å, at 1.06 eV (0.85). The potential's own energies, on structures that it relaxed and DFT didn't, give 0.78 eV in this supercell. Taken as they stand, DFT's give a path along a at 0.97 eV. That figure fails a check, so it may be far off, and doesn't count as a value. In the supercell the potential has 0.75 eV for the saddle that limits its own easiest path, and on the same structures, with no atom moved, a second potential, PET-OMat, has 0.81 eV."]}, "run_times": {"this_calculation": ["The learned potential PET-MAD, relaxations and nudged elastic bands for a vacancy's hops, then single points of the smaller cell in PET-OMat (69 atoms, at least 23 paths, minima and saddles relaxed again with 279 atoms): 58 min on 16 vCPUs (AMD EPYC).", "The learned potential PET-MAD, finite-difference Hessian to precondition DFT's steps, 6 runs (69 atoms): 46 to 74 s each on 4 vCPUs, summing to 5.2 min.", "r²SCAN single point, 12 runs (69 atoms, 45 k-points): 2.3 to 4.5 min each on 16 vCPUs (AMD EPYC), summing to 40 min.", "Together these used 26 vCPU-hours."]}}